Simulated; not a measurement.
{"formula": "AuV3O9", "space_group": "C2/c", "property": "band gap", "method": {"name": "HSE06, without phonons or spin–orbit coupling, but for the values that name the coupling", "program": "dft", "known_error": "In our one test on a compound with trivalent Cu, Ag or Au, the mixed-valent AgO, HSE06's gap was a few tenths of an eV narrower than the measured one, though it often overstates other metals' gaps between d levels."}, "notes": ["If this gap lies between the filled and the empty d levels of Au, excitations within that shell can absorb light far below it.", "The change that spin–orbit coupling makes to the gap is from HSE06 made self-consistent with it.", "Coordinates of k are in the reciprocal axes of the conventional cell."], "values": {"band_gap_eV": 2.93, "gap_type": "indirect", "valence_top_at": "zone-boundary point k = (1, 0, 0)", "conduction_bottom_at": "Γ", "least_direct_gap_eV": 2.99, "least_direct_gap_at": "Γ", "band_gap_with_spin_orbit_eV": 2.83, "least_direct_gap_with_spin_orbit_eV": 2.89}, "structure": {"cell": {"a": 13.985, "b": 7.355, "c": 9.844, "beta": 122.24}, "sites": [["Au", "4c", 0.25, 0.25, 0], ["V", "4e", 0, 0.5008, 0.25], ["V", "8f", 0.102, 0.1388, 0.1592], ["O", "4a", 0, 0, 0], ["O", "8f", 0.049, 0.3644, 0.1568], ["O", "8f", 0.1024, 0.3692, 0.8965], ["O", "8f", 0.1334, 0.05, 0.3252], ["O", "8f", 0.2284, 0.1524, 0.1687]], "relaxed_in": "r²SCAN", "starting_structure": "a calculated one from the Alexandria database"}, "ground_state": {"method": "r²SCAN", "program": "dft", "energy_above_hull_meV_per_atom": 46, "band_gap_eV": 1.78, "band_gap_with_spin_orbit_eV": 1.67, "magnetic_order": "none"}, "notes_on_the_results": {"notes": ["In hindsight, the test on AgO probably shows no error of HSE06's."]}, "run_times": {"this_property": ["HSE06 single point with band energies, 2 runs (26 atoms): 23 s (12 k-points, bands at 1 k-point) and 40 s (3×3×3 k-mesh, bands at 6 k-points) on 16 vCPUs (AMD EPYC).", "HSE06+SOC single point with band energies (26 atoms, 12 k-points, bands at 1 k-point): 71 s on 32 vCPUs (AMD EPYC).", "Together these used 55 vCPU-minutes."]}}